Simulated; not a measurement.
{"formula": "SrZn4", "space_group": "I4/mmm", "property": "optical response and colour of a metal", "method": {"name": "r²SCAN", "program": "dft", "known_error": "In our tests on 21 metals, its reflectance near 633 nm missed the measured one by 4 percentage points in the median, but by 19 to 28 in copper, TiN and AuAl₂, and in an earlier test by 38 in VN."}, "notes": ["The spectrum is that of independent particles, without local fields or spin–orbit coupling. The free electrons' damping isn't calculated, but taken as 0.1 eV. The transitions between bands are smeared by 0.1 eV, and their lifetimes, which would smooth peaks and dips, are left out.", "A reflectance is a flat surface's at normal incidence, and the colour is that of its mirror reflection in daylight. They and ε are means over polarisations. The film is free-standing and has that mean ε, and the sunlight is AM1.5G. The sphere is far smaller than the wavelength, and a value for a range is a mean over photon energy. The dip is the lowest clear local minimum from 390 to 750 nm, and its place is only rough.", "The lowest plasmon is taken as the first energy at which ε₁ rises through zero with an ε₂ under 2, or under 5 if that zero is sharp. The strongest peak of energy loss can lie far higher. Over 8 eV ε₁ often grazes zero, so the plasmon can be many eV wide, and another zero could have counted. Its energy hasn't been tested against measurement."], "values": {"unscreened_plasma_energy_of_free_electrons_eV": 6.2, "least_unscreened_plasma_energy_over_polarisations_eV": 5.8, "polarisation_of_plasmon_and_onset": "none, as they are those of the mean ε", "lowest_plasmon_eV": 10.82, "interband_onset_eV": null, "reflectance_percent": {"450 nm": 70, "550 nm": 71, "633 nm": 71, "650 nm": 74}, "permittivity_at_633_nm": {"ε1": -13, "ε2": 14}, "dip_in_reflectance": {"wavelength_nm": 600, "reflectance_percent": 67}, "interband_ε2": {"0.5 eV": 44, "0.75 eV": 31, "1 eV": 34, "1.25 eV": 27, "1.5 eV": 24, "2 eV": 13, "3 eV": 5.0, "5 eV": 4.3}, "plasmonic_quality_−ε1/ε2_at_633_nm": 0.98, "colour_CIELAB": {"L*": 87, "a*": -3, "b*": 0, "C*": 3}, "sunlight_absorbed_by_an_opaque_piece_percent": 27, "daylight_through_a_10_nm_film_percent": 26, "width_of_hyperbolic_range_eV": 0.0, "absorption_of_a_small_sphere_in_water_um2_per_um3": {"400 to 700 nm": 23, "700 to 1350 nm": 3.8}, "mean_interband_ε2_from_800_to_2500_nm": 30}, "structure": {"cell": {"a": 4.36, "c": 10.539}, "sites": [["Sr", "2a", 0, 0, 0], ["Zn", "4d", 0, 0.5, 0.25], ["Zn", "4e", 0, 0, 0.3769]], "relaxed_in": "r²SCAN", "starting_structure": "a calculated one from the Open Quantum Materials Database"}, "ground_state": {"method": "r²SCAN", "program": "dft", "energy_above_hull_meV_per_atom": 18, "magnetic_order": "none"}, "notes_on_the_results": {"notes": ["The free electrons' plasma energy is 6.20 eV (6.4 across c and 5.8 along c). With the transitions between bands, the lowest plasmon lies at 10.82 eV, where the mean ε₁ rises through zero and ε₂, with the free electrons' part, is 0.58.", "Up to 8 eV, the mean ε₂ of the transitions between bands has a local peak of 7.2 at 3.9 eV. It is already over 1 at 0.3 eV, the lowest energy that is looked at, so no onset is given. A clear window, in which it stays under 1 just above the plasmon, is looked for only where the plasmon lies under 5 eV.", "Between 0.5 and 5 eV, a small sphere of it in water absorbs with its most prominent peak at 3.08 eV, where its cross-section for each volume is 64 μm² per μm³ and ε is −3.0 + 3.2i for the polarisation that absorbs most. By 5 eV that cross-section has risen further, to 130. The sphere's plasmon needs ε₁ near −3.5 and a small ε₂.", "From 3.56 eV to 3.90 eV, ε₁ is negative for one polarisation and positive for another. But to count as hyperbolic it has to be larger in size than ε₂ in both, and no such range is 0.05 eV wide. Within that stretch it comes nearest at 3.72 eV, where ε is −3.8 + 6.6i across c and 0.96 + 6.6i along c."]}, "run_times": {"this_property": ["r²SCAN single point with independent-particle optics (5 atoms, 576 k-points, 66 bands, k·p interpolation between the k-points): 44 s on 4 vCPUs (AMD EPYC)."]}}